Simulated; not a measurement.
{"formula": "RbSmO2", "space_group": "R-3m", "property": "Seebeck coefficient against doping and temperature", "of": {"carriers": "holes"}, "method": {"name": "Boltzmann equation at a constant relaxation time, on r²SCAN's bands with spin–orbit coupling", "program": "VASP 6.6.1 and BoltzTraP2 26.3.1", "known_error": "In our only tests with gaps over 1 eV in r²SCAN, on three oxides and TiCoSb, whose gaps reach 2.2 eV, it fell short of all 14 measured coefficients, typically by a third."}, "notes": ["The bands are VASP's, with its own PAW files, since our DFT code can't give spin–orbit coupling with the PAW files that we made to hold 4f in the core. So their gap without the coupling can differ from the ground state's.", "BoltzTraP2 interpolated the bands from 304 k-points that symmetry leaves distinct, and misses further points near the edges by about 1 meV.", "Each mass is that of one parabolic band with as many holes and the same conductivity or Seebeck coefficient.", "The values without an axis are for grains of all orientations side by side.", "While one sign of carrier conducts, the coefficient depends on how the relaxation time changes with energy, and not on its length. The second set of values has scattering in proportion to the density of states, which in doped crystals missed measurements by more, nearly always falling short, and sometimes had the wrong sign.", "Doping only moves the Fermi level in the static crystal's bands, which is crude at 10²¹ per cm³. Phonon drag and polarons are left out, and whether the crystal can be so doped or so heated isn't calculated.", "The remaining notes are on the crystal's structure and ground state.", "Sm is calculated as trivalent, with its 4f electrons held in the core, so their moment and levels are left out. Its PAW file is pslibrary's, regenerated with an added f projector that was set by agreement with VASP.", "Sm's empty 4f level may really lie below the conduction band, and narrow the gap.", "The gap in r²SCAN is usually too narrow, unless a real 4f level lies inside it."], "caution": "Some of these results are doubtful; see the notes after them.", "values": {"net_doping_per_cm3": [1e+18, 1e+19, 1e+20, 1e+21], "seebeck_coefficient_microvolt_per_K": {"300 K": [776, 579, 387, 215], "600 K": [876, 678, 480, 284], "900 K": [916, 718, 519, 322]}, "seebeck_coefficient_with_scattering_by_density_of_states_microvolt_per_K": {"300 K": [576, 379, 192, 63], "600 K": [756, 558, 362, 183], "900 K": [853, 655, 458, 269]}, "seebeck_coefficient_by_axis_microvolt_per_K": {"a": {"300 K": [766, 568, 378, 210], "600 K": [874, 676, 478, 283], "900 K": [919, 720, 522, 325]}, "c": {"300 K": [815, 617, 420, 231], "600 K": [881, 683, 484, 286], "900 K": [907, 709, 510, 311]}}, "conductivity_over_relaxation_time_1e18_per_ohm_m_s": {"300 K": [0.011, 0.11, 1.1, 9.7], "600 K": [0.0069, 0.069, 0.69, 6.6], "900 K": [0.0053, 0.053, 0.53, 5.1]}, "conductivity_over_relaxation_time_by_axis_1e18_per_ohm_m_s": {"a": {"300 K": [0.013, 0.13, 1.3, 11], "600 K": [0.0078, 0.078, 0.77, 7.4], "900 K": [0.006, 0.06, 0.6, 5.8]}, "c": {"300 K": [0.007, 0.07, 0.71, 7.1], "600 K": [0.0052, 0.052, 0.52, 5.0], "900 K": [0.0039, 0.039, 0.39, 3.8]}}, "fermi_level_below_the_valence_band_top_eV": {"300 K": [-0.14, -0.08, -0.02, 0.05], "600 K": [-0.38, -0.26, -0.14, -0.02], "900 K": [-0.64, -0.46, -0.29, -0.1]}, "conductivity_mass_in_electron_masses": {"300 K": [2.6, 2.6, 2.6, 2.9], "600 K": [4.1, 4.1, 4.1, 4.3], "900 K": [5.3, 5.3, 5.3, 5.5]}, "seebeck_mass_in_electron_masses": {"300 K": [8.9, 9.0, 9.4, 11], "600 K": [9.7, 9.7, 9.7, 9.7], "900 K": [8.8, 8.8, 8.8, 8.7]}, "highest_power_factor_over_relaxation_time_1e10_W_per_m_K2_s": {"300 K": 45, "600 K": 53, "900 K": 53}, "doping_at_that_power_factor_per_cm3": {"300 K": 1e+21, "600 K": 1e+21, "900 K": 1e+21}, "seebeck_coefficient_at_that_power_factor_microvolt_per_K": {"300 K": 215, "600 K": 284, "900 K": 322}, "gap_of_these_bands_eV": 3.9}, "structure": {"cell": {"a": 3.582, "c": 19.619}, "sites": [["Rb", "3a", 0, 0, 0], ["Sm", "3b", 0, 0, 0.5], ["O", "6c", 0, 0, 0.2267]], "relaxed_in": "r²SCAN", "starting_structure": "a measured one from the Crystallography Open Database"}, "ground_state": {"method": "r²SCAN", "program": "our DFT code", "energy_above_hull_meV_per_atom": 0, "magnetic_order_without_4f_moments": "none"}, "notes_on_the_results": {"notes": ["The bands have a gap of 3.90 eV, against a gap of 3.95 eV without spin–orbit coupling. The 4f electrons of Sm are held in the core. That leaves out their moments, which would scatter the carriers, and their levels, which may lie in the gap and trap them.", "Within 0.3 eV of their top, the valence bands have maxima at Γ (one valley), at a point near k = (0.28, 0, 1.01) (6 valleys, 0.05 eV lower), at the zone-boundary point k = (0, 0.5, 1) (3 valleys, 0.06 eV lower), at Γ (one valley, 0.09 eV lower) and further off at other points. Here k is in the reciprocal axes of the conventional cell. Valleys with a barrier of under 15 meV between them count as one.", "The highest power factor is sought among the dopings of 10¹⁷ to 10²¹ per cm³ that give the coefficient the carriers' own sign, and leave the Fermi level within 0.5 eV of the gap. At 300, 600 and 900 K it is still rising at one of those limits."]}, "run_times": {"this_property": ["VASP, r²SCAN single point, 2 runs (4 atoms): 19 s (64 k-points, light settings) and 46 s (338 k-points) on 4 vCPUs (AMD EPYC).", "VASP, r²SCAN single point with band energies (4 atoms, 196 k-points, bands at 122 k-points): 68 s on 4 vCPUs (AMD EPYC).", "VASP, r²SCAN+SOC single point with band energies, 3 runs (4 atoms, 196 k-points): from 2.1 min (bands at 57 k-points) to 5.6 min (bands at 217 k-points) on 16 vCPUs (AMD EPYC), summing to 10 min.", "BoltzTraP2, band interpolation and Boltzmann transport (4 atoms, 5 bands, 304 irreducible k-points): 7 s on 4 vCPUs (AMD EPYC).", "BoltzTraP2, band interpolation and search for valleys (4 atoms, 5 bands, 304 irreducible k-points): 4 s on 4 vCPUs (AMD EPYC).", "Together these used 3.0 vCPU-hours."]}}